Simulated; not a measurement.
{"reaction": "Pd(PF3)4 → Pd(PF3)3 + PF3", "what": "Loss of PF3 from tetrakis(trifluorophosphine)palladium as a neutral molecule, in the gas", "ligands": {"PF3": "trifluorophosphine"}, "about": "Each species is calculated as one uncharged molecule in vacuum, in its lowest form found, whatever its form in a real solid, liquid or vapour. Molecules are chosen to fill series, and some have never been made.", "series": ["Loss of PF3 from M(PF3)4 as a neutral molecule, in the gas", "Loss of L from PdL4 as a neutral molecule, in the gas", "Loss of PF3 from Pd(PF3)ₙ as a neutral molecule, in the gas"], "method": {"program": "The DFT code, in Gaussian basis sets, with all electrons and scalar relativity (X2C).", "structures": "Shapes, conformers and spins were searched with the learned potential OrbMol-v2. The lowest few of each spin were then relaxed in PBE0-D3(BJ), which also gave the harmonic vibrations. That used x2c-TZVPPall on C and H, and the energies' basis on other atoms.", "energies": "Single points on those structures, each with a search for lower electronic states, in x2c-TZVPPall (quadruple zeta from K on) with added diffuse functions, and with no counterpoise correction. Open shells are unrestricted, and so is a singlet where that lowers it. Each species has the spin that is lowest in ωB97M-V, which is the main method. ωB97M(2) is a double hybrid.", "CCSD(T)": "On restricted Hartree–Fock orbitals, in x2c-TZVPPall, plus MP2's change on going to x2c-QZVPPall with added diffuse functions. Hf to Hg instead have cc-pwCVTZ-PP and cc-pwCVQZ-PP, with core potentials. The valence is correlated, with any shells just under it, and the rest is frozen. It isn't extrapolated to a complete basis.", "thermal_terms": "An ideal gas at 1 bar, of rigid rotors with PBE0-D3(BJ)'s unscaled harmonic vibrations. The entropy of modes under about 100 cm⁻¹ is damped by Grimme's formula. Only one conformer counts, so entropies and free energies of floppy molecules are rough. All the methods share these terms, and the spin–orbit shift.", "charges_and_bond_orders": "Intrinsic charges and spin populations come from the DFT code's own form of intrinsic atomic orbitals, and bond orders are Wiberg–Mayer indices in similar orbitals.", "spin_orbit_coupling": "Its shift is that of self-consistent two-component PBE0, in a triple-zeta basis with spin–orbit core potentials on heavy atoms. A light degenerate radical has its first-order lowering instead, and a free F, Cl or Br atom has its hydride's shift plus that lowering (an atom's from the DFT code's built-in PBE atom)."}, "check_against_measurements": "This reaction counts as unchecked, as the check had too few cases like it. On 25 measured binding enthalpies of neutral ligands (mostly CO on transition metals, and amines and ethers on group 13), ωB97M-V is off by a mean of 13 kJ/mol (12%), and misses the marks that were set beforehand.", "check_of_the_search": "Of 139 random reactions that were searched again, with 2.5 times the effort and other random starts, 0 of 263 species and 2 of 32 saddles came out over 4 kJ/mol lower. The largest fall in a barrier was 41 kJ/mol (13%). The reaction enthalpies moved by a mean of 0.1 kJ/mol (0.04%). That leaves out 1 whose repeat hadn't ended.", "products_less_reactants": {"enthalpy_at_298_K_kJ_per_mol": {"ωB97M-V": 78.8, "PBE0-D3(BJ)": 87.6, "r²SCAN-D4": 97.1, "ωB97M(2)": 92.5, "CCSD(T)": 86.5}, "agreement": "The 5 values agree on its sign. They span 18 kJ/mol, or 23% of ωB97M-V's.", "its_parts_kJ_per_mol": {"ωB97M-V electronic energy": 84.9, "spin–orbit shift": 0.2, "PBE0-D3(BJ) zero-point energy": -5.5, "heating to 298 K": -0.8}, "PBE0-D3(BJ)_entropy_at_298_K_J_per_mol_K": 193, "ωB97M-V_Gibbs_energy_at_1_bar_kJ_per_mol": {"298 K": 21, "500 K": -20, "700 K": -61}, "D3(BJ)_dispersion's_part_of_PBE0's_value_kJ_per_mol": 20.2}, "the_broken_bond_in_PBE0-D3(BJ)": {"ligand": "PF3", "distances_Å": {"Pd–P": 2.268}, "bond_order": 0.48, "relaxed_force_constant_N_per_m": 136, "ligand's_intrinsic_charge_e": -0.03, "ligand's_Bader_charge_e": 0.06, "electronic_energy_to_part_the_unrelaxed_fragments_kJ_per_mol": 130, "their_relaxation_afterwards_kJ_per_mol": {"the rest": -36, "the ligand": -1}}, "ceilings_on_the_rate": {"method": "A rough ceiling, as no path was searched: the equilibrium constant, times the rate at which the two products would rejoin if every collision of hard spheres 5 Å across did so, and at most kT/h. A barrier to rejoining, a change of spin or the need to line up makes the real rate lower, perhaps by powers of ten. It's the forward rate alone, in the high-pressure limit, so a small molecule at a reactor's pressure can be far slower, and a surface far faster. The rates aren't checked against measurements, and an error of 10 kJ/mol changes one 8-fold at 300 °C. The methods share their entropies, whose error can be tenfold too, and isn't in the spread.", "200 °C": {"log10_of_the_rate_per_s": {"ωB97M-V": 11.3, "PBE0-D3(BJ)": 10.3, "r²SCAN-D4": 9.3, "ωB97M(2)": 9.8, "CCSD(T)": 10.4}, "spread_across_methods_in_powers_of_ten": 2.0, "in_ωB97M-V": {"set_by": "the products' parting", "ΔH_kJ_per_mol": 76, "log10_of_the_prefactor_of_exp(−ΔH/RT)_per_s": 19.7}}, "300 °C": {"log10_of_the_rate_per_s": {"ωB97M-V": 12.8, "PBE0-D3(BJ)": 12.0, "r²SCAN-D4": 11.1, "ωB97M(2)": 11.6, "CCSD(T)": 12.1}, "spread_across_methods_in_powers_of_ten": 1.7, "in_ωB97M-V": {"set_by": "the products' parting", "ΔH_kJ_per_mol": 75, "log10_of_the_prefactor_of_exp(−ΔH/RT)_per_s": 19.6}}, "400 °C": {"log10_of_the_rate_per_s": {"ωB97M-V": 13.1, "PBE0-D3(BJ)": 13.1, "r²SCAN-D4": 12.5, "ωB97M(2)": 12.8, "CCSD(T)": 13.1}, "spread_across_methods_in_powers_of_ten": 0.7, "at the cap that kT/h sets": ["ωB97M-V", "PBE0-D3(BJ)", "CCSD(T)"]}}, "species": [{"species": "Pd(PF3)4", "name": "tetrakis(trifluorophosphine)palladium", "formula": "F12P4Pd", "spin": "singlet", "starts_relaxed": {"by the learned potential": 16, "by DFT, until clearly higher": 3}, "in_PBE0-D3(BJ)": {"bonds_to_the_centre": [{"ligand": "PF3", "count": 4, "distances_Å": {"Pd–P": 2.267}, "bond_order": 0.48, "relaxed_force_constant_N_per_m": 136, "ligand's_intrinsic_charge_e": -0.03}], "angles_degrees": {"P–Pd–P": [109, 110]}, "centre's_charge_e": {"intrinsic": 0.12, "Bader": -0.24}, "dipole_moment_D": 0.0, "highest_filled_level_eV": -8.03, "orbital_gap_eV": 6.98, "zero_point_energy_kJ_per_mol": 107.6, "entropy_at_298_K_J_per_mol_K": 642, "strongest_harmonic_infrared_bands_[cm⁻¹,km/mol]": [[228, 16], [364, 55], [492, 443], [860, 1024], [898, 1845]], "atoms_Å": "Pd 0.000 0.000 0.000; F 0.545 -2.513 2.105; P 1.128 -1.766 0.865; F 2.580 -1.558 1.399; F 1.402 -3.013 -0.033; F -2.103 1.724 1.911; P -1.892 0.351 1.199; F -2.210 -0.576 2.414; F -3.277 0.259 0.486; F -0.128 -1.799 -2.791; P -0.543 -0.435 -2.158; F -0.006 0.502 -3.285; F -2.046 -0.446 -2.580; F 2.743 1.742 0.693; P 1.307 1.851 0.093; F 1.678 2.592 -1.230; F 0.822 3.089 0.909"}}, {"species": "Pd(PF3)3", "name": "tris(trifluorophosphine)palladium", "formula": "F9P3Pd", "spin": "singlet", "starts_relaxed": {"by the learned potential": 16, "by DFT, until clearly higher": 3}, "in_PBE0-D3(BJ)": {"bonds_to_the_centre": [{"ligand": "PF3", "count": 3, "distances_Å": {"Pd–P": 2.248}, "bond_order": 0.54, "relaxed_force_constant_N_per_m": 145, "ligand's_intrinsic_charge_e": 0.01}], "angles_degrees": {"P–Pd–P": [120]}, "centre's_charge_e": {"intrinsic": -0.03, "Bader": -0.14}, "dipole_moment_D": 0.0, "highest_filled_level_eV": -7.87, "orbital_gap_eV": 5.34, "zero_point_energy_kJ_per_mol": 79.6, "entropy_at_298_K_J_per_mol_K": 562, "strongest_harmonic_infrared_bands_[cm⁻¹,km/mol]": [[234, 14], [361, 43], [490, 387], [858, 1060], [887, 1234]], "atoms_Å": "Pd 0.000 0.000 0.000; F 1.539 -1.695 2.453; P 1.719 -0.957 1.086; F 2.904 -0.030 1.503; F 2.532 -2.077 0.362; F -2.098 0.935 2.350; P -2.010 0.171 0.991; F -2.732 -1.149 1.407; F -3.229 0.860 0.293; F -0.578 0.156 -3.223; P 0.287 0.784 -2.086; F 1.667 0.725 -2.820; F -0.018 2.292 -2.353"}}, {"species": "PF3", "name": "phosphorus trifluoride", "formula": "F3P", "smiles": "FP(F)F", "spin": "singlet"}], "run_times": ["search over shapes, conformers and spins, with the learned potential OrbMol-v2, 3 runs (4 to 17 atoms): 13 to 64 s each on 4 vCPUs (AMD EPYC).", "PBE0-D3(BJ) relaxations and vibrations, in the DFT code (17 atoms): 1,487 s on 16 vCPUs (AMD EPYC).", "single points in four functionals, with PBE0's charges and bond orders, in the DFT code (17 atoms): 141 s on 16 vCPUs (AMD EPYC).", "PBE0-D3(BJ) relaxations and vibrations, in the DFT code (13 atoms): 1,280 s on 8 vCPUs (AMD EPYC).", "single points in four functionals, with PBE0's charges and bond orders, in the DFT code (13 atoms): 153 s on 8 vCPUs (AMD EPYC).", "PBE0-D3(BJ) relaxations and vibrations, in the DFT code (4 atoms): 23 s on 4 vCPUs (AMD EPYC).", "single points in four functionals, with PBE0's charges and bond orders, in the DFT code (4 atoms): 13 s on 4 vCPUs (AMD EPYC).", "PBE0 single points without and with spin–orbit coupling, in the DFT code, 2 runs (13 to 17 atoms): 43 to 75 s each on 8 vCPUs (AMD EPYC, Intel Xeon).", "CCSD(T) in a triple-zeta basis, and MP2 in a quadruple-zeta one, in the DFT code, 2 runs (13 to 17 atoms): 35 to 56 s each on one H200.", "PBE0 single points without and with spin–orbit coupling, in the DFT code (4 atoms): 4 s on 4 vCPUs (AMD EPYC).", "CCSD(T) in a triple-zeta basis, and MP2 in a quadruple-zeta one, in the DFT code (4 atoms): 8 s on 4 vCPUs (AMD EPYC).", "PBE0-D3(BJ) single points of the two unrelaxed fragments, in the DFT code (13 atoms): 79 s on 8 vCPUs (Intel Xeon)."]}